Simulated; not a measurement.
{"formula": "C20H22CuO4", "space_group": "P-1", "property": "Bader charges", "method": {"name": "r²SCAN+rVV10, with Bader's analysis of the density", "program": "our DFT code", "known_error": "In our tests on over 100 crystals, our DFT code's and VASP's mean charges of an element differed by 0.01 e in the median, and by about 0.3 e at most, in perchlorates, where our DFT code's match a calculation with all the electrons."}, "notes": ["Sites are numbered by element in the order of the structure's list, and are given only where an element's atoms differ by 0.05 e or more.", "A Bader charge is not an oxidation state: in a salt it's usually smaller, and in an alloy it also counts how the atoms share the space.", "Our own script averages the atoms' charges, and gives any maximum of the density on a bond between two like atoms of a non-metal or metalloid to those atoms.", "The remaining notes are on the crystal's structure and ground state.", "r²SCAN binds monovalent Cu in oxides too weakly against divalent Cu and the metal, by about 0.1 eV for each Cu atom in our test against measurement. So it makes Cu₂O unstable against CuO and Cu, though the real one is stable.", "Without a U, the gap in r²SCAN+rVV10 of a compound with moments on an open d shell can be several times too narrow.", "r²SCAN+rVV10 can choose the wrong magnetic order, or give one to a crystal that really has none."], "caution": "The crystal's structure or ground state is in some doubt; see the notes after the results.", "structure": {"cell": {"a": 6.224, "b": 8.106, "c": 8.701, "alpha": 78.1, "beta": 75.72, "gamma": 78.5}, "sites": [["Cu", "1a", 0, 0, 0], ["H", "2i", 0.0534, 0.6481, 0.3085], ["H", "2i", 0.1195, 0.3804, 0.4435], ["H", "2i", 0.1826, 0.1632, 0.5266], ["H", "2i", 0.1941, 0.2239, 0.3173], ["H", "2i", 0.1396, 0.8937, 0.5779], ["H", "2i", 0.1635, 0.6321, 0.7779], ["H", "2i", 0.2331, 0.6133, 0.0489], ["H", "2i", 0.2743, 0.5069, 0.6222], ["H", "2i", 0.4287, 0.6556, 0.6488], ["H", "2i", 0.4334, 0.3057, 0.1052], ["H", "2i", 0.4771, 0.922, 0.4303], ["C", "2i", 0.1035, 0.2506, 0.436], ["C", "2i", 0.1398, 0.7721, 0.5417], ["C", "2i", 0.2092, 0.6993, 0.2645], ["C", "2i", 0.2595, 0.6329, 0.6544], ["C", "2i", 0.2751, 0.7778, 0.3699], ["C", "2i", 0.3174, 0.6791, 0.1081], ["C", "2i", 0.3368, 0.1805, 0.9518], ["C", "2i", 0.3707, 0.1104, 0.8039], ["C", "2i", 0.4598, 0.8625, 0.334], ["C", "2i", 0.483, 0.2725, 0.9854], ["O", "2i", 0.1588, 0.1481, 0.0586], ["O", "2i", 0.224, 0.0179, 0.8038]], "relaxed_in": "r²SCAN+rVV10", "starting_structure": "a measured one from the Crystallography Open Database"}, "values": {"mean_charges_e": {"Cu": 1.2, "H": 0.03, "C": 0.14, "O": -1.17}, "charges_of_unlike_sites_e": {"H1": 0.05, "H2": -0.01, "H3": 0.02, "H4": 0.03, "H5": 0.04, "H6": 0.03, "H7": 0.06, "H8": 0.0, "H9": 0.01, "H10": 0.07, "H11": 0.05, "C1": -0.03, "C2": 0.07, "C3": -0.02, "C4": -0.02, "C5": 0.01, "C6": -0.04, "C7": 0.75, "C8": 0.75, "C9": -0.03, "C10": -0.02}, "mean_basin_volumes_Å3": {"Cu": 11.2, "H": 6.4, "C": 9.6, "O": 15.4}}, "ground_state": {"method": "r²SCAN+rVV10", "program": "our DFT code", "energy_above_hull_meV_per_atom": 183, "magnetic_order": "ferromagnetic", "kind_of_order_is_decided_in_this_method": false}, "notes_on_the_results": {"notes": ["The remaining notes are on the crystal's structure and ground state.", "Its volume ends 7% smaller than in the measured structure from which it began. The calculation leaves out thermal and zero-point expansion.", "The magnetic order is undecided, since the lowest states are too close to rank with confidence.", "The gap depends on the order: in r²SCAN+rVV10 and on the same k-points, another state, with opposed spins and no net moment, has a gap that is 0.05 eV wider."]}, "run_times": {"this_property": ["Our DFT code, r²SCAN+rVV10 single point with Bader charges (47 atoms, 96 k-points, spin-polarised): 93 s on 16 vCPUs (Intel Xeon)."]}}